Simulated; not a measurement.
{"formula": "C15H8F2O", "space_group": "Pmn2_1", "property": "orbital make-up of the electronic states", "method": {"name": "r²SCAN+rVV10, with Löwdin's projections of the states", "program": "our DFT code", "known_error": "In our tests on 61 crystals, our DFT code and VASP agreed within 0.05 eV on a centre and 1 point on a share nine times in ten, but another choice of orbitals often changes a share by 10 to 60% of itself, and typically moves a centre by 0.1 eV, or by 0.3 for an early metal's d and 0.7 for a metal's p."}, "notes": ["Our DFT code projects the states on free atoms' orbitals, made orthogonal by Löwdin's method, and our own script averages over energy, so counts and shares are approximate.", "A shell's centre is the mean energy of the middle 80% of its filled states, over all its element's atoms, and its marks are the means around their 10% and 90% points. Its count includes its share of the bonds, so a formally empty shell has one too.", "Energies are from the valence-band top, and states are counted down to −12 eV. A shell may have gaps between its marks, so its centre is a mean and needn't be a level. Weight in a distant band can pull a mark far out, and the centre too.", "The shares of the highest filled and the lowest empty state are means over any states that are degenerate with them. Those within 0.3 eV can differ, since a flatter band nearby can outweigh that state.", "The rest of the states lies in shells that aren't named, such as most elements' outer s, or in no orbital, as between the atoms.", "The remaining notes are on the crystal's structure and ground state.", "In a crystal of molecules, the gap in r²SCAN+rVV10 was typically 35 to 45% narrower than by G₀W₀ in our tests."], "caution": "Some of these results are doubtful; see the notes after them.", "values": {"filled_shells": {"C 2p": {"electrons_per_atom": 2.7, "centre_eV": -5.1, "lower_mark_eV": -9.9, "upper_mark_eV": -1.2}, "H 1s": {"electrons_per_atom": 0.7, "centre_eV": -6.2, "lower_mark_eV": -10.1, "upper_mark_eV": -3.3}, "O 2p": {"electrons_per_atom": 4.7, "centre_eV": -3.08, "lower_mark_eV": -6.6, "upper_mark_eV": 0.0}, "F 2p": {"electrons_per_atom": 5.3, "centre_eV": -6.32, "lower_mark_eV": -9.5, "upper_mark_eV": -3.5}}, "shares_within_0.3_eV_of_the_valence_band_top_percent": {"O 2p": 52, "C 2p": 41, "F 2p": 1, "the rest": 6}, "shares_within_0.3_eV_of_the_conduction_band_bottom_percent": {"C 2p": 95, "F 2p": 3, "the rest": 2}, "shares_of_the_highest_filled_state_percent": {"O 2p": 61, "C 2p": 32, "H 1s": 1, "the rest": 7}, "shares_of_the_lowest_empty_state_percent": {"C 2p": 94, "F 2p": 3, "the rest": 3}}, "structure": {"cell": {"a": 24.666, "b": 3.718, "c": 5.974}, "sites": [["C", "2a", 0, 0.1374, 0], ["C", "4b", 0.0278, 0.9868, 0.1842], ["C", "4b", 0.0781, 0.8879, 0.2871], ["C", "4b", 0.0807, 0.7297, 0.4997], ["C", "4b", 0.1262, 0.9531, 0.168], ["C", "4b", 0.1305, 0.6371, 0.5904], ["C", "4b", 0.1769, 0.7031, 0.4668], ["C", "4b", 0.1761, 0.8604, 0.2567], ["H", "4b", 0.0443, 0.6752, 0.5944], ["H", "4b", 0.1236, 0.0764, 0.0041], ["H", "4b", 0.1335, 0.5123, 0.7536], ["H", "4b", 0.2136, 0.9076, 0.1675], ["O", "2a", 0, 0.2857, 0.817], ["F", "4b", 0.2251, 0.6077, 0.5549]], "relaxed_in": "r²SCAN+rVV10", "starting_structure": "a measured one from the Crystallography Open Database"}, "ground_state": {"method": "r²SCAN+rVV10", "program": "our DFT code", "energy_above_hull_meV_per_atom": 326, "magnetic_order": "none"}, "notes_on_the_results": {"notes": ["What a shell has below the lowest energy that is counted, as in the 2s bands of N, O and F, is left out, so its count can be short. That limit may run through a band here, so the marks and centres of H 1s may depend on it."]}, "run_times": {"this_property": ["Our DFT code, r²SCAN+rVV10 single point with density of states (52 atoms, 105 k-points, 450-point k-mesh for the density of states): 2.3 min on 16 vCPUs (AMD EPYC)."]}}